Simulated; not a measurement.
{"formula": "Na2TeO3", "space_group": "P2_1/c", "property": "Seebeck coefficient against doping and temperature", "of": {"carriers": "electrons"}, "method": {"name": "Boltzmann equation at a constant relaxation time, on r²SCAN's bands with spin–orbit coupling", "program": "The DFT code and BoltzTraP2 26.3.1", "known_error": "In our only tests with gaps over 1 eV in r²SCAN, on three oxides and TiCoSb, whose gaps reach 2.2 eV, it fell short of all 14 measured coefficients, typically by a third. Our checks add no k-points between the lines that a note describes, so a value can occasionally be off by several times what they show, above all where many bands cross near an edge, as in a supercell."}, "notes": ["Each mass is that of one parabolic band with as many electrons and the same conductivity or Seebeck coefficient.", "The values without an axis are for grains of all orientations side by side. In so low a symmetry the axes are the conductivity's principal ones, which are found anew at each doping and temperature.", "While one sign of carrier conducts, the coefficient depends on how the relaxation time changes with energy, and not on its length. The second set of values has scattering in proportion to the density of states, which in doped crystals missed measurements by more, nearly always falling short, and sometimes had the wrong sign.", "The highest power factor is sought among the dopings of 10¹⁷ to 10²¹ per cm³ that give the coefficient the carriers' own sign, and leave the Fermi level within 0.5 eV of the gap.", "Doping only moves the Fermi level in the static crystal's bands, which is crude at 10²¹ per cm³. Phonon drag and polarons are left out, and whether the crystal can be so doped or so heated isn't calculated.", "The remaining notes are on the crystal's structure and ground state.", "The gap in r²SCAN is typically 20 to 30% too narrow, by our tests."], "caution": "The crystal's structure or ground state is in some doubt; see the notes after the results.", "structure": {"cell": {"a": 4.937, "b": 10.231, "c": 6.84, "beta": 91.95}, "sites": [["Na", "4e", 0.2435, 0.2468, 0.4051], ["Na", "4e", 0.2549, 0.5866, 0.8589], ["Te", "4e", 0.2387, 0.5825, 0.3327], ["O", "4e", 0.14, 0.0954, 0.1501], ["O", "4e", 0.2511, 0.0631, 0.6645], ["O", "4e", 0.2719, 0.7164, 0.145]], "relaxed_in": "r²SCAN", "starting_structure": "a measured one from the Crystallography Open Database"}, "values": {"net_doping_per_cm3": [1e+18, 1e+19, 1e+20, 1e+21], "seebeck_coefficient_microvolt_per_K": {"300 K": [-587, -389, -200, -59], "600 K": [-674, -476, -280, -106], "900 K": [-723, -524, -328, -143]}, "seebeck_coefficient_with_scattering_by_density_of_states_microvolt_per_K": {"300 K": [-538, -341, -154, -36], "600 K": [-623, -425, -232, -75], "900 K": [-676, -478, -282, -110]}, "seebeck_coefficient_by_axis_microvolt_per_K": {"best conducting": {"300 K": [-584, -387, -200, -67], "600 K": [-681, -483, -289, -118], "900 K": [-735, -537, -340, -157]}, "second": {"300 K": [-592, -394, -205, -66], "600 K": [-682, -484, -288, -104], "900 K": [-721, -522, -324, -127]}, "third": {"300 K": [-588, -390, -195, -14], "600 K": [-643, -444, -246, -56], "900 K": [-680, -482, -284, -99]}}, "conductivity_over_relaxation_time_1e18_per_ohm_m_s": {"300 K": [0.02, 0.2, 2.0, 18], "600 K": [0.019, 0.19, 1.9, 17], "900 K": [0.017, 0.17, 1.7, 16]}, "conductivity_over_relaxation_time_by_axis_1e18_per_ohm_m_s": {"best conducting": {"300 K": [0.033, 0.33, 3.3, 32], "600 K": [0.032, 0.32, 3.2, 31], "900 K": [0.031, 0.31, 3.1, 30]}, "second": {"300 K": [0.014, 0.14, 1.4, 14], "600 K": [0.014, 0.14, 1.4, 13], "900 K": [0.013, 0.13, 1.3, 12]}, "third": {"300 K": [0.013, 0.13, 1.3, 7.7], "600 K": [0.011, 0.11, 1.0, 6.5], "900 K": [0.0083, 0.083, 0.8, 5.6]}}, "fermi_level_above_the_conduction_band_bottom_eV": {"300 K": [-0.11, -0.05, 0.02, 0.16], "600 K": [-0.28, -0.16, -0.03, 0.15], "900 K": [-0.47, -0.29, -0.1, 0.13]}, "conductivity_mass_in_electron_masses": {"300 K": [1.4, 1.4, 1.4, 1.6], "600 K": [1.5, 1.5, 1.5, 1.7], "900 K": [1.6, 1.6, 1.6, 1.8]}, "seebeck_mass_in_electron_masses": {"300 K": [2.1, 2.1, 2.1, 2.0], "600 K": [2.0, 2.0, 2.0, 1.9], "900 K": [2.0, 2.0, 2.0, 1.9]}, "highest_power_factor_over_relaxation_time_1e10_W_per_m_K2_s": {"300 K": 8.9, "600 K": 21, "900 K": 33}, "doping_at_that_power_factor_per_cm3": {"300 K": 2e+20, "600 K": 5e+20, "900 K": 8e+20}, "seebeck_coefficient_at_that_power_factor_microvolt_per_K": {"300 K": -136, "600 K": -154, "900 K": -163}, "gap_of_these_bands_eV": 3.65}, "ground_state": {"method": "r²SCAN", "program": "dft", "energy_above_hull_meV_per_atom": 0, "magnetic_order": "none"}, "notes_on_the_results": {"notes": ["The bands have a gap of 3.65 eV, against a gap of 3.69 eV without spin–orbit coupling.", "Within 0.3 eV of their bottom, the conduction bands have minima at the zone-boundary point k = (0.5, 0, 0) (one valley) and at the zone-boundary point k = (0.5, 0, 0) (one valley, 0.03 eV higher). Here k is in the reciprocal axes of the conventional cell. Valleys with a barrier of under 15 meV between them count as one. Where two bands cross, the interpolation can make the crossing look like a valley.", "The sums count the calculated bands' states within 1.2 eV of the band edges, with BoltzTraP2's limit on the Fermi function's argument (fd._FD_XMAX) set to 60. For the second set, our script finds the mean squared velocity at each energy in bins of 0.005 meV, on up to eight randomly shifted k-meshes.", "BoltzTraP2 interpolated the bands from 430 k-points that symmetry leaves distinct, and misses further points near the edges by about 1 meV. The crystal's lattice planes lie up to 10.2 Å apart, so each k-point near a band edge was put on a line of 12 across the zone, at right angles to those planes. As a check, the sums were repeated with lines of half as many, and with a Fourier series that is smoother from one line to the next, each time with other random shifts. That changes the given tables of Seebeck coefficients and conductivities by 2% or less, with a coefficient's size taken as at least 86 μV/K and at most 500.", "The remaining notes are on the crystal's structure and ground state.", "Learned potentials relaxed some other structures of this formula and put them higher, and DFT didn't calculate them, so one may still be lower."]}, "run_times": {"this_property": ["r²SCAN+SOC single point with band energies, 3 runs (24 atoms, 36 k-points): from 36 s (bands at 10 k-points) to 2.1 min (bands at 137 k-points) on 16 vCPUs (Intel Xeon), summing to 3.4 min.", "r²SCAN+SOC single point with band energies, 2 runs (24 atoms, 36 k-points): 2.7 min (bands at 138 k-points) and 5.3 min (bands at 137 k-points) on 16 vCPUs (Intel Xeon).", "BoltzTraP2, band interpolation and Boltzmann transport, 3 runs (24 atoms, 12 bands): from 12 s (430 irreducible k-points) to 15 s (244 irreducible k-points) on 4 vCPUs (AMD EPYC), summing to 42 s.", "BoltzTraP2, band interpolation and search for valleys (24 atoms, 12 bands, 161 irreducible k-points): 3 s on 4 vCPUs (AMD EPYC).", "Together these used 3.1 vCPU-hours."]}}